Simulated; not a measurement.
{"conductor": "Zr3Al (L12)", "grain_boundary": "asymmetric 61.9° boundary (1 -5 5)/(-7 -1 1) (Σ17)", "series": ["Asymmetric high-angle grain boundaries in Zr3Al (L12)", "The asymmetric 61.9° boundary (1 -5 5)/(-7 -1 1) (Σ17) in cubic conductors"], "method_of_the_energies": "Plane-wave PAW DFT in our DFT code, at 0 K, without vibrations or spin–orbit coupling. The periodic cell has 200 atoms, and two boundaries about 15 Å apart, which an inversion makes alike. r²SCAN relaxed its atoms (to 0.015 eV/Å, on a coarser mesh, and without the program's test for saddles) and its third vector. The energies are single points on a mesh of 16 k-points in the whole zone, in a single layer along the normal, with a Gaussian smearing of 0.15 eV extrapolated to none, and with the search for lower electronic states on. Those in PBEsol and RPBE are on r²SCAN's structures, scaled evenly to each method's own bulk volume. The plane waves fade out smoothly around 450 eV in r²SCAN, 450 eV in PBEsol and 450 eV in RPBE. The boundary's energy is the excess over the perfect crystal, on the same k-points in the plane, so that much of their error cancels.", "method_of_the_resistance": "Landauer transmission at zero bias between two semi-infinite perfect crystals, from plane-wave PAW DFT in our DFT code, in r²SCAN, PBEsol and LAK (the meta-GGA of Lebeda, Aschebrock and Kümmel), all on one structure. The junction's potential comes from a slab of 292 atoms, with about 15 Å or more of each crystal, k-points that span 38 Å or more, a Gaussian smearing of 0.1 eV and no search for lower electronic states. Each crystal's potential comes from a bulk run of its own. The plane waves fade out smoothly around 300 eV in r²SCAN, 300 eV in PBEsol and 570 eV in LAK. The conductance per area, G, is averaged over the electrons' energies at 300 K, with the atoms at rest, and is summed over 50 inequivalent k-points in r²SCAN, on a fixed mesh of 16×6. With G₁ and G₂ the perfect crystals' ballistic conductances, the specific resistance is 1/G − (1/G₁ + 1/G₂)/2, a formula that takes the arriving electrons' directions to be randomised. 1 fΩ m² is 10⁻¹⁵ Ω m². The junction is one boundary of the periodic cell, cut midway to the next on each side, and not relaxed again. The program's second, refined self-consistent run was left out.", "structure_found_by": "Learned potentials only proposed the structures. 4 independent searches, and one more from their best, made 19,550 trials on the learned NEP89 and PET-MAD-XS, many with annealing, that varied the grains' slide and the boundary's number of atoms, and exchanged unlike atoms, at the crystal's own composition. The learned PET-MAD ranked the best, and another learned potential annealed the lowest again. r²SCAN relaxed 15 candidates, and this is the lowest that ended soundly, as the relaxation's mesh ranked them. No larger repeat was tried, and the search kept the boundary to a layer about 10 Å thick.", "tests": "These tests began from our usual meshes, which have a single layer of k-points along the normal. We tested one randomly drawn high-angle boundary in each of nine conductors, in r²SCAN. Grains about 1.7 times as thick changed the energy by at most 3%. Outside MoSi2, they changed the resistance by 4% in Cu and by under 2% in the rest. In six, 18 Å of each crystal in place of 11, and a finer sum over k-points, each changed the resistance by under 1%. MoSi2's changed by 7% with a longer slab and by 2% with a finer sum. Searches twice as long, from other seeds, changed the energy by at most 1.9% for eight boundaries in elemental metals and eight in compounds, but two of their resistances by 5 and 9%. For one boundary each in CoAl, RhAl, IrAl, NiSi and NiSi2, 22 Å of each crystal in place of 15 changed the resistance by at most 0.4%, though a crystal's potential had strayed by up to 0.5 eV. On 15 ordered grain boundaries in 11 conductors, 25 Å of each crystal in the slab changed the resistance by at most 0.5%. As a second code, SIESTA with TBtrans repeated 21 of our smaller general boundaries and faults in PBEsol, on the same structures and by the same formula. Of those, 9 had guests, and all were drawn at random. Our DFT code's whole resistance differed from SIESTA's by a median 0.9%, and by at most 19%.", "lab_check": "We found no usable measurement of the resistance of a boundary or fault in such a compound. On elemental metals' clean boundaries this method missed its lab check, as in earlier studies, since real polycrystals resisted up to several times as much. These energies haven't been compared with measurements.", "geometry": {"chosen": "At random, from the boundaries with unlike planes on the two sides that fit a small periodic cell, are turned by over 15° and lie over 10° from a symmetric one, leaving out those near Σ3 to Σ11. It stands for a general boundary, but isn't a draw from a real film's.", "lower grain": {"plane": "(1 -5 5)", "along_x": "[0 -1 -1]"}, "upper grain": {"plane": "(-7 -1 1)", "along_x": "[0 -1 -1]"}, "disorientation_deg": 61.9, "that_smallest_equivalent_rotation's_axis_from_the_boundary's_normal_deg": 37, "sigma": 17, "largest_strain_of_either_grain_in_the_plane_percent": 0.0, "r²SCAN_lattice_constants_A": [4.377, 4.377, 4.377]}, "doubts": ["Some of these results are doubtful; see the notes after them."], "energy_J_m2": {"r²SCAN": 0.7, "PBEsol": 0.73, "RPBE": 0.65}, "resistance": {"r²SCAN": {"specific_resistance_fOhm_m2": 3.14, "conductance_per_fOhm_m2": 0.1969, "perfect_crystal's_ballistic_conductance_per_fOhm_m2": {"lower grain": 0.514, "upper grain": 0.518}, "percent_of_channels_reflected": {"lower grain": 61.7, "upper grain": 61.9}, "percent_that_must_reflect_for_want_of_a_channel_at_the_same_wavevector_of_this_cell": {"lower grain": 13.0, "upper grain": 13.0}, "change_in_the_resistance_on_every_other_k_point_percent": -2.3}, "PBEsol": {"specific_resistance_fOhm_m2": 3.04, "conductance_per_fOhm_m2": 0.2006, "perfect_crystal's_ballistic_conductance_per_fOhm_m2": {"lower grain": 0.514, "upper grain": 0.513}, "percent_of_channels_reflected": {"lower grain": 61.0, "upper grain": 60.9}, "percent_that_must_reflect_for_want_of_a_channel_at_the_same_wavevector_of_this_cell": {"lower grain": 11.0, "upper grain": 11.0}, "change_in_the_resistance_on_every_other_k_point_percent": -1.2}, "LAK": {"specific_resistance_fOhm_m2": 3.17, "conductance_per_fOhm_m2": 0.1965, "perfect_crystal's_ballistic_conductance_per_fOhm_m2": {"lower grain": 0.519, "upper grain": 0.524}, "percent_of_channels_reflected": {"lower grain": 62.1, "upper grain": 62.5}, "percent_that_must_reflect_for_want_of_a_channel_at_the_same_wavevector_of_this_cell": {"lower grain": 13.0, "upper grain": 14.0}, "change_in_the_resistance_on_every_other_k_point_percent": -2.8}}, "its_range_across_methods_as_percent_of_their_mean": 4.3, "resistivity_that_one_such_boundary_across_a_line_every_10_nm_would_add_uOhm_cm": {"r²SCAN": 31.4, "PBEsol": 30.4, "LAK": 31.7}, "resistance_over_that_of_a_wall_that_scatters_every_electron_at_random": {"r²SCAN": 1.6, "PBEsol": 1.6, "LAK": 1.7}, "copper_by_the_same_methods": {"of": "the same boundary", "specific_resistance_fOhm_m2": {"r²SCAN": 0.145, "PBEsol": 0.145, "LAK": 0.148}, "this_one's_over_that": {"r²SCAN": 22, "PBEsol": 21, "LAK": 21}}, "another_form_of_this_boundary": {"about": "In r²SCAN, the next form, as the relaxation's mesh ranked them.", "energy_J_m2": 0.74, "specific_resistance_fOhm_m2": 3.3}, "the_boundary": {"about": "In r²SCAN, against the perfect crystal with as many atoms. An atom is disturbed if its dozen or so nearest neighbours lie, as a root mean square, over 0.31 Å from their places on either side, where one of the wrong element counts as missing.", "repeat's_area_A2": 136.8, "excess_volume_A3_per_A2": 0.17, "disturbed_atoms_per_nm2": 21.2, "thickness_of_their_layer_A": 6.1, "change_in_pairs_within_3.74_A_per_nm2": {"Al–Al": 0.0, "Al–Zr": -4.4, "Zr–Zr": 0.7}, "shortest_distances_A": {"Al–Al": {"here": 3.82, "in_the_bulk": 4.38}, "Al–Zr": {"here": 2.76, "in_the_bulk": 3.1}, "Zr–Zr": {"here": 2.85, "in_the_bulk": 3.1}}, "roomiest_hole's_distance_to_its_atoms_A": {"here": 2.53, "in_the_bulk": 2.19}}, "structure": {"repeat_in_the_plane_A": [[6.1906, 0.0, 0.0], [3.0953, 22.105, 0.0]], "lower_crystal": {"fills_the_heights_below_A": 0.0, "vectors_A": [[-6.1906, 0.0, 0.0], [-3.0953, -22.105, 0.0], [0.0, 4.3343, 0.613]], "atoms_A": [["Zr", 3.095, 10.836, 1.532], ["Zr", 4.643, 13.22, 0.306], ["Zr", 4.643, 12.786, 3.371], ["Al", 6.191, 10.836, 1.532]]}, "atoms_between_A": [["Zr", 4.655, 13.148, 0.164], ["Zr", 7.726, 13.147, 0.165], ["Al", 6.191, 2.147, 0.368], ["Zr", 3.096, 2.19, 0.389], ["Zr", 7.759, 17.548, 0.776], ["Zr", 4.622, 17.548, 0.776], ["Zr", 3.096, 6.535, 1.066], ["Al", 6.19, 6.551, 1.086], ["Zr", 4.645, 21.869, 1.501], ["Zr", 7.736, 21.869, 1.501], ["Zr", 3.095, 10.933, 1.575], ["Al", 6.19, 10.875, 1.608], ["Zr", 3.094, 15.067, 1.908], ["Al", 6.19, 15.11, 1.935], ["Zr", 1.527, 4.091, 2.245], ["Zr", 4.664, 4.091, 2.245], ["Al", 6.19, 19.526, 2.687], ["Zr", 3.095, 19.607, 2.778], ["Zr", 4.643, 8.569, 2.914], ["Zr", 1.546, 8.569, 2.914], ["Zr", 7.714, 12.804, 3.367], ["Zr", 4.665, 12.803, 3.367], ["Al", 3.095, 1.612, 3.433], ["Zr", 6.19, 1.516, 3.47], ["Zr", 7.736, 17.052, 3.632], ["Zr", 4.643, 17.053, 3.633], ["Al", 3.095, 6.083, 4.059], ["Zr", 6.19, 6.101, 4.072], ["Al", 3.094, 10.604, 4.885], ["Al", 3.095, 14.863, 4.923], ["Zr", 6.191, 14.914, 4.924], ["Zr", 4.655, 21.299, 4.971], ["Zr", 7.728, 21.3, 4.972], ["Zr", 6.191, 10.519, 5.065], ["Zr", 1.542, 3.683, 5.155], ["Zr", 4.649, 3.682, 5.157], ["Zr", 6.191, 18.601, 5.46], ["Al", 3.095, 18.625, 5.598], ["Zr", 4.531, 8.039, 5.846], ["Zr", 1.659, 8.039, 5.847], ["Zr", 3.097, 1.577, 6.369], ["Al", 6.192, 1.494, 6.488], ["Zr", 4.607, 12.848, 6.525], ["Zr", 7.775, 12.849, 6.526], ["Zr", 3.096, 5.447, 7.051], ["Al", 6.192, 5.388, 7.168], ["Zr", 7.76, 16.267, 7.175], ["Zr", 4.625, 16.264, 7.176], ["Zr", 4.638, 19.188, 7.996], ["Zr", 7.737, 19.19, 7.997], ["Zr", 3.095, 10.749, 8.007], ["Zr", 6.189, 8.205, 8.181], ["Al", 3.096, 8.006, 8.297], ["Al", 6.191, 11.129, 8.398], ["Zr", 4.646, 0.021, 8.504], ["Zr", 1.548, 0.019, 8.505], ["Zr", 1.549, 3.1, 8.828], ["Zr", 4.644, 3.101, 8.829], ["Al", 3.096, 14.135, 8.897], ["Zr", 6.191, 14.204, 8.949], ["Al", 6.191, 17.194, 9.657], ["Zr", 3.095, 17.185, 9.682], ["Zr", 4.659, 6.069, 9.746], ["Zr", 1.533, 6.068, 9.745], ["Al", 3.095, 20.236, 10.33], ["Zr", 6.19, 20.242, 10.382], ["Zr", 1.56, 9.24, 10.436], ["Zr", 4.63, 9.241, 10.437], ["Zr", 7.77, 12.185, 10.796], ["Zr", 4.613, 12.187, 10.798], ["Al", 3.096, 1.174, 10.823], ["Zr", 6.191, 1.16, 10.844], ["Zr", 4.641, 15.212, 11.448], ["Zr", 7.74, 15.21, 11.449], ["Al", 6.191, 4.123, 11.456], ["Zr", 3.096, 4.117, 11.484], ["Zr", 6.191, 7.209, 12.108], ["Al", 3.095, 7.203, 12.145], ["Zr", 7.75, 18.25, 12.154], ["Zr", 4.633, 18.252, 12.154], ["Al", 6.191, 10.291, 12.77], ["Zr", 4.627, 21.312, 12.77], ["Zr", 7.752, 21.309, 12.771], ["Zr", 3.095, 10.271, 12.83], ["Zr", 6.191, 13.292, 13.272], ["Al", 3.096, 13.275, 13.298], ["Zr", 4.65, 2.206, 13.336], ["Zr", 1.544, 2.208, 13.337], ["Al", 6.191, 16.295, 13.935], ["Zr", 1.546, 5.258, 13.945], ["Zr", 4.643, 5.256, 13.946], ["Zr", 3.096, 16.279, 13.957], ["Zr", 6.191, 19.347, 14.562], ["Al", 3.096, 19.344, 14.586], ["Zr", 4.647, 8.282, 14.587], ["Zr", 1.547, 8.284, 14.588], ["Al", 3.096, 0.273, 15.199], ["Zr", 7.719, 11.35, 15.209], ["Zr", 4.662, 11.348, 15.21], ["Zr", 6.191, 0.274, 15.223]], "upper_crystal": {"fills_the_heights_above_A": 15.491, "vectors_A": [[-6.1906, 0.0, 0.0], [-3.0953, -22.105, 0.0], [3.0953, 3.034, 0.613]], "atoms_A": [["Zr", 3.096, 22.376, 15.185], ["Zr", 4.644, 21.293, 12.733], ["Zr", 4.644, 24.327, 13.346], ["Al", 6.191, 22.376, 15.185]]}}, "notes_on_the_results": {"doubts": ["Atoms in the middle between the two boundaries lie up to 0.2 Å from the crystal's sites, so the junction is strained where it meets the perfect crystals, and a longer cell may give other values.", "In r²SCAN another form, within 0.04 J/m² of this one, resists 5% more.", "In r²SCAN and PBEsol: a crystal's potential in the slab strays from its bulk's by over 0.15 eV somewhere, so the slab may be too short."]}, "run_times": ["r²SCAN relaxation of the bulk, in our DFT code (4 atoms): 8 s on one H100.", "search for the boundary's low forms, on the learned potentials NEP89, PET-MAD-XS and PET-MAD, 5 runs: 5,463 to 5,480 s each on 32 vCPUs (AMD EPYC, Intel Xeon).", "anneals by molecular dynamics, and relaxations with a learned potential, and not DFT, 3 runs (192 to 212 atoms): 250 to 395 s each on one shared H100.", "r²SCAN relaxation of a form of the boundary, in our DFT code, 15 runs (192 to 216 atoms): 16 to 25 s each on one H100.", "r²SCAN single points of the grains' perfect crystals, in our DFT code, 2 runs (4 atoms): 7 to 14 s each on one H100.", "r²SCAN single point of the bicrystal, in our DFT code, 2 runs (200 to 216 atoms): 65 to 67 s each on one H100.", "PBEsol relaxation of the bulk, in our DFT code (4 atoms): 8 s on one H100.", "PBEsol single point of the bicrystal, in our DFT code (200 atoms): 32 s on one H100.", "PBEsol single points of the grains' perfect crystals, in our DFT code (4 atoms): 19 s on one H100.", "RPBE relaxation of the bulk, in our DFT code (4 atoms): 7 s on one H100.", "RPBE single point of the bicrystal, in our DFT code (200 atoms): 40 s on one H100.", "RPBE single points of the grains' perfect crystals, in our DFT code (4 atoms): 20 s on one H100.", "r²SCAN transmission in our DFT code, 2 runs (292 to 300 atoms): 257 to 293 s each on one H100.", "PBEsol transmission in our DFT code (292 atoms): 260 s on one H100.", "LAK transmission in our DFT code (292 atoms): 777 s on one H100."]}